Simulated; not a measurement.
{"material": "amorphous Hf₅₄Zr₃₃Al₁₃ oxide", "nominal_atomic_percent": {"Al": 4.43, "Hf": 18.4, "O": 65.93, "Zr": 11.24}, "how_its_cells_were_made": "The learned potential PET-MAD-S 1.6 cooled 6 melts of about 98 atoms (starting temperature 4200 to 4500 K) at 93 to 99 K/ps, with its pressure corrected to DFT's, to 45% of their starting temperature, and then to 300 K in a few ps. VASP, in r²SCAN+rVV10 without spin, then relaxed each glass's atoms and volume at 0 K. Springs kept the hot anions from pairing. So fast a quench leaves more disorder than a real glass has, and the composition may really crystallise or unmix.", "cell": "Number 6 of 6. One cell's values scatter about the glass's.", "atoms_in_the_cell": {"Al": 4, "Hf": 18, "O": 64, "Zr": 11}, "structure": {"method": "A learned potential's quench, last relaxed in r²SCAN+rVV10 by our DFT code.", "cubic_cell_side_angstrom": 10.587, "positions_angstrom": {"Al": [[10.25, 4.39, 1.88], [7.62, 4.47, 3.78], [1.96, 2.59, 0.75], [7.32, 8.15, 6.51]], "Hf": [[10.28, 3.94, 9.21], [3.25, 8.98, 3.11], [5.1, 0.08, 6.86], [7.49, 1.94, 8.44], [3.24, 5.23, 9.17], [7.42, 1.22, 4.28], [2.84, 1.75, 8.62], [10.14, 0.01, 8.8], [8.51, 5.2, 6.46], [5.2, 3.91, 6.74], [9.88, 9.76, 4.47], [7.07, 2.86, 1.15], [4.84, 0.5, 0.35], [2.76, 8.99, 8.99], [7.66, 8.86, 9.65], [0.18, 8.67, 1.21], [0.09, 6.69, 4.52], [5.14, 6.31, 4.35]], "O": [[1.29, 5.48, 8.64], [9.32, 8.78, 8.33], [9.52, 1.24, 4.03], [6.68, 5.96, 2.99], [3.33, 3.57, 7.9], [7.92, 1.27, 6.22], [5.64, 1.94, 7.45], [3.49, 7.17, 8.5], [6.58, 7.13, 9.98], [3.64, 9.05, 0.22], [8.16, 0.23, 9.34], [10.52, 5.01, 0.31], [5.54, 0.6, 4.88], [7.31, 6.62, 7.34], [10.05, 4.01, 7.13], [7.25, 3.9, 7.6], [5.04, 2.33, 1.62], [5.21, 4.97, 8.56], [8.9, 8.29, 0.49], [8.75, 8.42, 5.45], [2.94, 1.26, 0.12], [0.38, 2.73, 1.57], [8.29, 3.35, 9.94], [9.07, 5.7, 8.8], [3.79, 5.27, 3.24], [6.36, 7.83, 5.04], [1.12, 2.7, 5.19], [6.16, 4.6, 0.58], [1.18, 2.6, 9.56], [4.24, 0.12, 8.89], [0.55, 5.07, 3.25], [8.64, 3.56, 5.02], [1.03, 8.61, 4.84], [3.62, 9.18, 6.87], [3.99, 6.09, 0.37], [1.02, 8.3, 9.92], [10.55, 0.16, 6.21], [6.62, 2.88, 3.38], [1.76, 5.83, 5.34], [3.21, 1.1, 6.69], [8.57, 4.0, 2.23], [9.64, 1.86, 8.15], [7.93, 1.16, 1.76], [1.59, 0.08, 8.34], [3.66, 7.79, 4.68], [1.4, 8.27, 7.39], [7.89, 9.87, 3.6], [10.48, 0.03, 0.21], [6.21, 1.8, 10.08], [5.06, 7.91, 2.62], [4.01, 3.13, 5.01], [2.96, 3.92, 0.15], [9.76, 7.89, 3.04], [6.55, 9.37, 7.53], [10.13, 6.53, 6.49], [1.87, 8.05, 2.12], [2.78, 0.08, 4.26], [4.25, 5.7, 6.18], [8.68, 5.99, 4.45], [6.19, 9.54, 0.26], [2.76, 2.9, 2.56], [0.25, 10.14, 2.65], [6.41, 4.82, 5.26], [4.36, 10.55, 2.3]], "Zr": [[4.16, 1.6, 3.58], [9.86, 1.12, 1.91], [2.9, 7.16, 6.41], [7.05, 5.26, 9.31], [7.72, 7.76, 3.53], [1.93, 10.22, 6.13], [5.08, 7.75, 0.65], [9.9, 2.3, 6.0], [10.58, 7.09, 8.4], [2.22, 4.07, 4.35], [4.32, 4.39, 1.54]]}}, "density": {"method": "The volume that VASP's r²SCAN+rVV10 gave after the learned potential's quench.", "known_error": "It was 4% from the measured density (root mean square) in 45 oxide glasses and dense films.", "g_per_cm3": 7.48}, "thermal_conductivity": {"method": "Calculated by the harmonic theory of Allen and Feldman, in r²SCAN+rVV10 without spin, by our plane-wave PAW DFT code. That relaxed the cell's atoms again at its volume, to 0.003 eV/Å, and found its force constants by perturbation theory, at 500 eV and Γ. They were interpolated to 4×4×4 wavevectors, with the long-ranged forces of the Born charges. A mode's diffusivity sums its couplings to the others by the heat flux, and we gave that sum's delta function a Gaussian's standard deviation of 1.2 meV, which is four spacings of the lower half of the modes. The modes have Bose–Einstein statistics, and the structure is frozen at every temperature. Anharmonicity, the long free paths of sound waves, any electrons' heat and a film's interfaces are left out.", "known_error": "It usually reads low, and it failed its check on films. For about 55 bulk oxide glasses at room temperature, it gave a median 0.8 of the measured value, and 0.65 to 1.1 for eight in ten. About a quarter of those were measured as diffusivities, which we multiplied by our own heat capacities. For 19 oxide and nitride films the median was 0.8 too, but that range was 0.5 to 1.6, and it predicted the changes between one laboratory's films no better than assuming none. In–Zn and In–Ga–Zn oxides read 0.45 to 0.75, and no oxide of Hf or Zr could be checked. Other temperatures are nearly unchecked, and the cold values can be much lower still, as Si₃N₄'s was at 100 K.", "at_300_k_w_per_m_k": 0.876, "along_x_y_and_z_at_300_k_w_per_m_k": [0.878, 0.868, 0.881], "by_temperature_w_per_m_k": {"100 K": 0.401, "150 K": 0.573, "200 K": 0.707, "250 K": 0.805, "300 K": 0.876, "400 K": 0.964, "500 K": 1.01, "600 K": 1.04}}, "dielectric_response": {"method": "Perturbation theory in r²SCAN+rVV10 by our DFT code, on a shifted 2×2×2 mesh, with the ions' part from the harmonic modes at Γ. One soft mode can dominate that part in a cell.", "known_error": "These weren't themselves checked against measurements. In 356 oxide cells both constants were a median 2% above those of a method in VASP, whose static constant erred by about 25% against measured oxides. That one was 1.6 to 1.8 times too high for five of nine films with much La or Zr, and only 0.4 to 0.6 of the four highest measured constants, those of Nb₂O₅, SrTa₂O₆, LaLuO₃ and a bismuth borate.", "electronic_dielectric_constant": 4.33, "static_dielectric_constant": 22.3, "mean_born_charges_e": {"Al": 3.09, "Hf": 4.97, "O": -2.47, "Zr": 5.09}}, "run_times": ["r²SCAN+rVV10 relaxation, perturbation theory with a field and Allen–Feldman sums in our DFT code (97 atoms): 620 s on 16 vCPUs (AMD EPYC)."]}